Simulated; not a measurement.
{"step": "HCOOH* → CHOH* + O*", "covered_by": "CO*, 12 in the cell, or 8.9 a nm²", "face": "Ru(10-15)", "about": "Part of a network of reactions for the thermal atomic layer deposition of Ru on itself. The slab was cut from the crystal at rev-vdW-DF2's lattice (a = 2.711, c = 4.276 Å), and is 7.2 Å thick, with its lowest 50% of atoms held. It has narrow (0001) terraces, between steps of both close-packed sorts. In rev-vdW-DF2's tests of this slab with Cl, CO and an adatom, a finer k-mesh than the energies' moved an energy of adsorption by up to 0.01 eV (0.6%), a wider cell (where the site was the same) by 0.01 eV (0.6%), and more held layers by 0.13 eV (7.0%), where the percentages are of those energies' mean size.", "method": "Plane-wave PAW DFT in our DFT code. rev-vdW-DF2 made the structures and vibrations, from starts that learned potentials proposed, and r²SCAN+rVV10, optB88-vdW and RPBE are single points on those structures. optB88-vdW is close kin to rev-vdW-DF2, so their agreement shows little. RPBE has no dispersion, so it binds large fragments too weakly, to the slab and to each other. A star marks what is adsorbed. Energies are electronic, with no zero-point energy unless they say so. PET-MAD ran with D3 dispersion. The slab is Ru80, with its lowest 40 atoms held, in a cell of 1.35 nm² by 22.5 Å, with a dipole correction. Its k-mesh is 2×2 shifted for structures and 3×3 for energies, which are extrapolated from a Gaussian smearing of 0.2 eV. Each energy had a search for lower electronic states. rev-vdW-DF2's also tested for a magnet, and the other methods have spin only where it found one. In a bond or a structure the slab's atoms are marked (s) and the layer's (l), and z is from the slab's highest atom under the layer alone. Atoms count as bonded within 1.22 times the sum of their covalent radii plus 0.1 Å, and hollows of different stacking aren't told apart. Wavenumbers are with the slab held still, so by the reduced mass the stretch of a bond to one of its atoms is too low, by up to about half where that atom is much the lighter. The layer is held still too, so the stretch of a heavy atom's bond to one of its light atoms can be several times too low. The layer's copies are spectators, and whatever the equation names is added to them. Every structure has that same count, which stay whole on the slab but are arranged anew, and its energy is taken against the layer alone, as its own search arranged it, which needn't be the lowest way. What is added can squeeze the spectators into the rest of a small cell, which can cost more than on a wide face at this coverage. Only a metal atom that is added, bare or in a complex, may bond to spectators, and not if one of its ligands is their like. Any other bond to one counts as another species, and so as another step. Whether such a layer would form, or last at a process's temperature, isn't tested here. Each reactant and product is at its lowest found, in a cell of its own with the whole layer.", "the_layer_alone_in_rev-vdW-DF2": {"copies_by_their_bonds": {"C to 2 Ru": 8, "C to 1 Ru": 4}}, "search": "The learned potential PET-MAD began 18 scans and 40 guesses with the bonds half made, tried tops in 64 further arrangements of the spectators, and refined the lowest. A further search put DFT's top on the clean face among the spectators. DFT tried only the lowest few paths, and a lower one may exist. Moves between sites, of the spectators too, are taken to be faster than the step.", "known_errors": ["Against 15 barriers of small molecules on Ru, Rh, Ir and NiAl, derived from measurements (three are those of functionals that match molecular beams, one of them RPBE), the mean absolute error was 0.41 eV (46% of the mean size) in rev-vdW-DF2, 0.50 (55%) in r²SCAN+rVV10, 0.35 (39%) in optB88-vdW and 0.16 (18%) in RPBE. On average rev-vdW-DF2 put the 7 from the gas 0.56 eV (77%) too low, the 5 splittings on the surface 0.29 eV (31%) too low and the 3 recombinations 0.28 eV (22%) too high. In rev-vdW-DF2, 29 differences between them of over 0.2 eV (0.87 on average) were 58% off, and 86% had the right sign. So rev-vdW-DF2 missed our pass mark (0.2 eV and 25%, with differences under 50% off and 85% right in sign). RPBE met it. Trends between faces are barely tested. No measured case had a halogen, a precursor or a large ligand, or was on Mo or a silicide.", "That check is of clean faces. Among spectators only two values were checked, water's binding among O on Ru and CO's barrier to burning among O on Rh (with 0.44 of a layer, against the measured 0.5), and the mean absolute error was 0.18 eV (20% of the mean size) in rev-vdW-DF2, 0.33 (37%) in r²SCAN+rVV10, 0.18 (21%) in optB88-vdW and 0.27 (30%) in RPBE. These are too few for a pass.", "A lower arrangement may exist. A fragment that is no step's reactant has seldom had such a start.", "Of 161 random states and tops on covered faces, a search twice as long from another seed found one lower by over 0.1 eV for 29 (18%), by 1.12 eV at most, and only a higher one for 25. It found one for 1 of the 2 that had none.", "In 14 random cases with no spin in the narrower cells, VASP's r²SCAN+rVV10 gave the saddles' heights over their two ends within 0.008 eV of this program's on average (1.0% of their mean size), and 0.04 eV at worst."], "outcome": "The top is a saddle that was converged on DFT's forces, with a negative curvature along its mode. DFT relaxations from its two sides gave the structures before and after it. Those could stop at 0.05 eV/Å, so either may be a shelf and no true minimum.", "top_above_the_reactants_eV": {"covered": {"rev-vdW-DF2": 1.29, "r²SCAN+rVV10": 1.26, "optB88-vdW": 1.43, "RPBE": 1.77, "range": "0.51 eV, 35% of their mean size (0.17 eV without RPBE)"}, "clean": {"rev-vdW-DF2": 0.75, "r²SCAN+rVV10": 0.86, "optB88-vdW": 0.74, "RPBE": 0.87}}, "top_above_the_free_molecule_eV": {"covered": {"rev-vdW-DF2": 0.37, "r²SCAN+rVV10": 0.01, "optB88-vdW": 0.56, "RPBE": 2.15, "range": "2.14 eV, 277% of their mean size (0.55 eV without RPBE)", "signs": "too near zero to tell"}, "clean": {"rev-vdW-DF2": -0.56, "r²SCAN+rVV10": -0.74, "optB88-vdW": -0.55, "RPBE": 0.35}}, "top_above_the_products_eV": {"covered": {"rev-vdW-DF2": 0.94, "r²SCAN+rVV10": 0.92, "optB88-vdW": 1.05, "RPBE": 0.97, "range": "0.13 eV, 13% of their mean size (0.13 eV without RPBE)"}, "clean": {"rev-vdW-DF2": 1.34, "r²SCAN+rVV10": 1.44, "optB88-vdW": 1.33, "RPBE": 1.44}}, "reaction_energy_eV": {"covered": {"rev-vdW-DF2": 0.35, "r²SCAN+rVV10": 0.34, "optB88-vdW": 0.39, "RPBE": 0.8, "range": "0.46 eV, 98% of their mean size (0.05 eV without RPBE)", "signs": "agree"}, "clean": {"rev-vdW-DF2": -0.59, "r²SCAN+rVV10": -0.57, "optB88-vdW": -0.59, "RPBE": -0.57}}, "rise_of_the_top_from_the_clean_face_eV": {"rev-vdW-DF2": 0.92, "r²SCAN+rVV10": 0.74, "optB88-vdW": 1.1, "RPBE": 1.8, "range": "1.06 eV, 93% of their mean size (0.36 eV without RPBE)", "signs": "agree"}, "rates": {"about": "By transition-state theory, at kT/h over the highest in free energy of the top and the two sides, with no tunnelling, diffusion or count of equivalent paths. Where two fragments meet, a constant is per site, and is to be multiplied by both coverages. The adsorbate's atoms vibrate harmonically on a rigid slab, with imaginary modes and those under 50 cm⁻¹ raised to that, which understates the entropy of what is loosely bound. They leave out the layer's own vibrations and the entropy of its arrangements.", "°C": [200, 300, 400], "forward": {"rev-vdW-DF2_zero_point_change_to_the_top_eV": -0.07, "rev-vdW-DF2_prefactor_over_the_top_at_300_°C_per_s": "1.6e+12", "log10_rate_constant_per_s": {"rev-vdW-DF2": [-0.8, 1.5, 3.1], "r²SCAN+rVV10": [-0.5, 1.7, 3.3], "optB88-vdW": [-2.4, 0.2, 2.0], "RPBE": [-5.9, -2.7, -0.5], "range": [5.4, 4.4, 3.8], "range_without_RPBE": [1.9, 1.5, 1.3]}}, "backward": {"rev-vdW-DF2_zero_point_change_to_the_top_eV": 0.01, "rev-vdW-DF2_prefactor_over_the_top_at_300_°C_per_s": "1.5e+13", "log10_rate_constant_per_s": {"rev-vdW-DF2": [3.0, 4.8, 6.1], "r²SCAN+rVV10": [3.2, 5.0, 6.2], "optB88-vdW": [1.8, 3.8, 5.3], "RPBE": [2.6, 4.5, 5.8], "range": [1.4, 1.2, 0.9], "range_without_RPBE": [1.4, 1.2, 0.9]}}, "from_the_gas": {"about": "Of an ideal gas that is trapped at every collision, and then either leaves or takes this step, on 15 sites a nm². It assumes a free way to where the path begins, which may be a ready hole in the layer, so the real chance may be orders of magnitude lower.", "collisions_per_site_and_s_at_10_Pa": [12000.0, 11000.0, 10000.0], "log10_chance_per_collision_if_the_way_in_is_free": {"rev-vdW-DF2": [-8.9, -8.2, -7.6], "r²SCAN+rVV10": [-5.1, -5.0, -4.9], "optB88-vdW": [-11.0, -9.8, -9.0], "RPBE": [-27.9, -23.8, -20.9], "range": [22.8, 18.8, 16.0], "range_without_RPBE": [5.9, 4.8, 4.1]}}}, "in_rev-vdW-DF2": {"apart": {"HCOOH*": "O to 2 Ru", "CHOH*": "C to 2 Ru; O to 1 Ru", "O*": "O to 2 Ru"}, "along_the_path": {"before": {"eV_against_the_top_on_the_structures_mesh": -0.55, "parting_O1–C2_Å": 1.29, "bonded": "O to 2 Ru; C to 1 Ru"}, "top": {"eV_against_the_top_on_the_structures_mesh": 0.0, "parting_O1–C2_Å": 1.82, "bonded": "O to 3 Ru; C to 1 Ru"}, "after": {"eV_against_the_top_on_the_structures_mesh": -0.81, "parting_O1–C2_Å": 2.89, "bonded": "O to 3 Ru; C to 2 Ru"}}, "at_the_top": {"bonds_to_the_slab_Å": {"O1–Ru(s)": [2.04, 2.05, 2.14], "C2–Ru(s)": [2.04]}, "own_bonds_Å": {"C2–H3": 1.1, "C2–O4": 1.3, "O4–H5": 0.99}, "bader_charge_e": -0.48, "bader_charges_e": {"O1": -0.85, "C2": 0.71, "H3": 0.12, "O4": -1.09, "H5": 0.63}, "work_function_eV": {"the_layer_alone": 6.73, "with_it": 6.33}, "wavenumbers_cm-1": "285i 115 162 238 288 406 433 519 659 985 1183 1330 1365 2990 3367", "to_the_nearest_spectators_Å": ["H5–O(l) 1.80", "O1–C(l) 2.90", "H3–O(l) 2.95"], "structure_Å": "O1 0.00 0.00 0.85; C2 -0.61 -1.34 1.92; H3 -1.37 -0.81 2.50; O4 0.33 -1.80 2.68; H5 1.04 -2.28 2.18; Ru(s) 1.16 0.11 -0.95; Ru(s) -1.23 1.28 -0.18; Ru(s) -0.94 -1.56 -0.08; O(l) 2.34 -2.56 0.97; C(l) 1.42 2.53 0.91; O(l) -4.26 -0.37 2.04"}}, "notes": ["In RPBE the reactant lies above the free molecule at this structure, so barriers and rates from that state mean little there."], "doubts": ["Some of these results are doubtful; see the notes after them."], "notes_on_the_results": {"doubts": ["In rev-vdW-DF2 1 of 5 starts of HCOOH* on the clean face didn't stay as they were. The lowest of those became COOH* + H*, 0.36 eV below the given state, which may be short-lived."]}, "run_times": ["a search for a fragment's layers with the learned potential PET-MAD (136 atoms): 5,752 s on 16 vCPUs (AMD EPYC).", "anneals by molecular dynamics, and relaxations with a learned potential, and not DFT (104 atoms): 30 s on one shared H100.", "relaxations with a learned potential, and not DFT (104 atoms): 5 s on one shared H100.", "rev-vdW-DF2 relaxation of a slab in our DFT code, 5 runs (104 atoms): 283 to 638 s each on 16 vCPUs (AMD EPYC).", "rev-vdW-DF2 single point on a slab in our DFT code, with a search for lower electronic states, 4 runs (104 to 109 atoms): 49 to 602 s each on 16 vCPUs (AMD EPYC).", "a search for a fragment's poses with the learned potential PET-MAD (85 atoms): 499 s on 16 vCPUs (AMD EPYC).", "a search for a step's saddles with the learned potential PET-MAD, 3 runs (85 to 109 atoms): 564 to 1,385 s each on 16 vCPUs (AMD EPYC, Intel Xeon).", "a search for a fragment's poses among spectators with the learned potential PET-MAD (109 atoms): 737 s on 16 vCPUs (Intel Xeon).", "rev-vdW-DF2 search for a saddle and its ends in our DFT code, with the learned potential PET-MAD choosing the steps, 3 runs (109 atoms): 752 to 1,239 s each on 16 vCPUs (AMD EPYC, Intel Xeon).", "r²SCAN+rVV10 single point on a slab in our DFT code, with a search for lower electronic states, 2 runs (104 to 109 atoms): 208 to 212 s each on 16 vCPUs (AMD EPYC).", "optB88-vdW single point on a slab in our DFT code, with a search for lower electronic states, 2 runs (104 to 109 atoms): 87 to 97 s each on 16 vCPUs (AMD EPYC, Intel Xeon).", "RPBE single point on a slab in our DFT code, with a search for lower electronic states, 2 runs (104 to 109 atoms): 60 to 87 s each on 16 vCPUs (AMD EPYC).", "rev-vdW-DF2 force constants of an adsorbate by finite differences in our DFT code (109 atoms): 1,423 s on 16 vCPUs (Intel Xeon)."]}